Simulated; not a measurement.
{"formula": "Ag2Sn3Se4", "space_group": "C2/m", "property": "refractive index and optical absorption", "method": {"name": "r²SCAN+rVV10 by independent particles, moved to HSE06's gap, without excitons, local fields, phonons or spin–orbit coupling", "program": "dft", "known_error": "In our tests on 54 crystals with direct gaps over 1.2 eV, it missed the refractive index measured below the gap by 3% on average, while Abbe numbers were about a quarter too high, and absorption near the edge was often only half the measured."}, "notes": ["The onsets share the error of HSE06's gap. In our tests on 80 compounds of Cu or Ag, HSE06 missed the measured gap by 0.35 eV on average, and was usually too narrow.", "Coordinates of k are in the reciprocal axes of the conventional cell.", "The remaining notes are on the crystal's structure and ground state.", "r²SCAN+rVV10 puts Cu's and Ag's filled d levels too high, so such a compound's gap is typically 0.6 to 1.1 eV too narrow, and can close."], "values": {"refractive_index_at_long_wavelengths": 4.45, "electronic_permittivity": 19.8, "refractive_index_at_589_nm": 4.57, "refractive_index_at_589_nm_by_polarisation": {"along b": 4.67, "at 22° from a": 4.34, "at 59° from c": 4.75}, "birefringence_at_long_wavelengths": 0.653, "birefringence_at_589_nm": 0.41, "abbe_number": null, "onset_of_direct_absorption_at_1_per_μm_eV": 0.57, "onset_above_band_gap_eV": 0.05, "onset_of_direct_absorption_at_10_per_μm_eV": 1.26, "direct_absorption_at_589_nm_per_μm": 49, "efficiency_of_an_ideal_solar_cell_0.5_μm_thick_by_direct_absorption_percent": 14.5}, "structure": {"cell": {"a": 13.814, "b": 4.287, "c": 9.488, "beta": 127.76}, "sites": [["Ag", "4i", 0.3123, 0, 0.6225], ["Sn", "2a", 0, 0, 0], ["Sn", "4i", 0.3775, 0, 0.2548], ["Se", "4i", 0.0627, 0, 0.3623], ["Se", "4i", 0.317, 0, 0.9146]], "relaxed_in": "r²SCAN+rVV10", "starting_structure": "a calculated one from the Alexandria database"}, "ground_state": {"method": "r²SCAN+rVV10", "program": "dft", "energy_above_hull_meV_per_atom": 73, "magnetic_order": "none"}, "notes_on_the_results": {"notes": ["Every transition is moved up by 0.16 eV, which makes the least direct gap 0.55 eV, as in HSE06. The band gap in HSE06 is 0.52 eV, and without phonons nothing is absorbed between the two.", "The transition across r²SCAN+rVV10's least direct gap, at a point near k = (0.95, 0, −0.53), is weak: its Kane energy 2|p|²/m is 0.87 eV, as a mean over polarisations. The first transition at that point whose mean Kane energy is 1 eV or more lies 1.22 eV higher.", "The polarisations' onsets lie close together: their spread, from where one reaches 1 per μm to where all do, is 0.07 eV.", "Up to 8 eV, the mean ε₂, smoothed, has a peak of 22 at 2.7 eV.", "Light of 589 nm lies above the direct gap, so the index there is the real part of a complex one, which we haven't tested and which can change fast with the wavelength. The mean index doesn't rise from 656 nm to 486, where it is 4.95 and 4.19, so it has no Abbe number.", "Sunlight (AM1.5G) offers 66.2 mA/cm² above the band gap of 0.52 eV, of which a film 500 nm thick on a mirror, with no reflection at its front, absorbs 61.0. With only the radiative loss of a perfect absorber with that gap, a film's efficiency would be 14.5%."]}, "run_times": {"this_property": ["HSE06 single point with band energies (9 atoms, 81 k-points, bands at 11 k-points): 45 s on 16 vCPUs (AMD EPYC).", "HSE06 single point (9 atoms, 81 k-points): 1.8 min on 16 vCPUs (AMD EPYC).", "r²SCAN+rVV10 single point with independent-particle optics, 2 runs (9 atoms, 160 k-points): 36 s (1 k-point for the optics, 12 empty bands) and 14 min (42 empty bands) on 4 vCPUs (AMD EPYC).", "Together these used 98 vCPU-minutes."]}}